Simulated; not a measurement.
{"formula": "Sc2PtSb", "space_group": "Amm2", "property": "relaxed structure and formation energy", "method": {"name": "r²SCAN", "program": "our DFT code", "known_error": "On compounds other than oxides and halides in our tests, it missed measured formation enthalpies by 0.06 eV per atom and volumes by 1.6% on average. Its competing phases and elements may have used any of our builds. Put on one zero, their energies agreed within 0.13 meV per atom in nine of ten, but about one magnetic run in fifty ended in another state."}, "notes": ["A learned potential took the relaxation's first steps, and DFT finished it. No distortion of lower symmetry was looked for, except any that an order of spins or orbitals brings, so the crystal may be unstable against one.", "The values with spin–orbit coupling rest on a further run, with no atom moved. All the others leave it out. In our tests on six compounds, our DFT code and VASP differed by 0.01 eV per atom on average in the coupling's effect on the formation energy.", "The hull is built from a list of measured and predicted phases of these elements, in the same method. Most of those were relaxed by a learned potential and then loosely by DFT, which in a few left the potential's cell as it was.", "In our tests the cohesive energies of 22 transition metals missed by 0.4 eV per atom on average, and a compound carries its elements' errors in proportion.", "The states at the Fermi level are averaged over about 0.1 eV.", "A label such as Sc1 counts that element's sites, in the structure's order.", "The formation energy is relative to hcp Sc (ferromagnetic in r²SCAN, unlike the real metal; the moments lower that metal by about 40 meV per Sc atom), fcc Pt and rhombohedral Sb.", "Our list of phases has no other structure of this formula, so none was compared."], "structure": {"cell": {"a": 4.092, "b": 3.901, "c": 10.649}, "sites": [["Sc", "2a", 0, 0, 0], ["Sc", "2b", 0.5, 0, 0.2928], ["Pt", "2a", 0, 0, 0.7529], ["Sb", "2b", 0.5, 0, 0.5715]], "relaxed_in": "r²SCAN", "before_relaxation": {"source": "a calculated one from the Alexandria database", "space_group": "Amm2", "cell": {"a": 4.14, "b": 3.874, "c": 10.681}, "sites": [["Sc", "2a", 0, 0, 0], ["Sc", "2b", 0.5, 0, 0.2927], ["Pt", "2a", 0, 0, 0.7514], ["Sb", "2b", 0.5, 0, 0.5704]]}}, "values": {"formation_energy_eV_per_atom": -1.137, "energy_above_hull_meV_per_atom": 83, "cohesive_energy_eV_per_atom": 5.21, "band_gap_eV": 0.0, "states_at_fermi_level_per_eV_per_atom": 0.38, "unenhanced_sommerfeld_coefficient_mJ_per_K2_per_mol_of_atoms": 0.89, "density_g_per_cm3": 7.95, "volume_Å3_per_atom": 21.25, "magnetic_order": "none", "formation_energy_with_spin_orbit_eV_per_atom": -1.122, "band_gap_with_spin_orbit_eV": 0.0, "states_at_fermi_level_with_spin_orbit_per_eV_per_atom": 0.37, "dimensions_of_bonding": 3, "is_polar": true, "nearest_neighbours_Å": {"Sc–Pt": 2.63, "Pt–Sb": 2.81}, "neighbours": {"Sc1": "3 Pt (1 at 2.63 and 2 at 3.33 Å), 4 Sb at 2.93 Å and 4 Sc at 3.59 Å", "Sc2": "4 Pt at 2.86 Å, 3 Sb (1 at 2.97 and 2 at 3.06 Å) and 4 Sc at 3.59 Å", "Pt": "7 Sc (1 at 2.63, 4 at 2.86 and 2 at 3.33 Å) and 2 Sb at 2.81 Å", "Sb": "2 Pt at 2.81 Å and 7 Sc (4 at 2.93, 1 at 2.97 and 2 at 3.06 Å)"}, "shortest_distances_of_other_pairs_Å": {"Pt–Pt": 3.9, "Sb–Sb": 3.9}, "lowest_mixture_of_other_formulas": [{"formula": "ScPt", "space_group": "Cmcm", "share_of_atoms": 0.5, "formation_energy_eV_per_atom": -1.32, "structure_is_from": "OQMD"}, {"formula": "ScSb", "space_group": "Fm-3m", "share_of_atoms": 0.5, "formation_energy_eV_per_atom": -1.121, "structure_is_from": "the Materials Project"}], "energy_above_that_mixture_meV_per_atom": 83}, "notes_on_the_results": {"notes": ["The ScPt in the mixture lies 15 meV per atom below a measured form, which is in space group Pm-3m (COD 1523662).", "No lower state came from starting with parallel spins."]}, "run_times": {"relaxation_and_ground_state": ["The learned potential PET-MAD, first guess at the structure, which DFT may not use (4 atoms): 12 s on 4 vCPUs (AMD EPYC).", "Our DFT code, r²SCAN single point, 4 runs (4 atoms): from 7 s (120 k-points, spin-polarised) to 22 s (420 k-points, spin-polarised, light settings) on 4 vCPUs (Intel Xeon), summing to 61 s.", "Our DFT code, r²SCAN relaxation (4 atoms, 480 k-points, 5 steps): 17 s on 4 vCPUs (Intel Xeon).", "Our DFT code, r²SCAN relaxation (4 atoms, 2,560 k-points, 6 steps): 27 s on 16 vCPUs (AMD EPYC).", "Our DFT code, r²SCAN single point with band energies (4 atoms, 560 k-points, bands at 418 k-points): 42 s on 4 vCPUs (Intel Xeon).", "Our DFT code, r²SCAN single point with density of states (4 atoms, 1,890 k-points): 35 s on 4 vCPUs (AMD EPYC).", "Our DFT code, r²SCAN+SOC single point with density of states (4 atoms, 1,890 k-points): 27 s on 16 vCPUs (AMD EPYC).", "Together these used 26 vCPU-minutes."]}}